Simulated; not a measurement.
{"formula": "LaYO3", "space_group": "Pnma", "property": "point defect", "of": {"defect": "Mg on Y's site"}, "method": {"name": "HSE06 supercell at one k-point, with the atoms relaxed from where r²SCAN left them after a search in PBEsol, and corrected for its size", "program": "VASP 6.6.1, with our DFT code for the band gap and the permittivities, and pydefect 0.10.1 for the correction", "known_error": "Only two deep acceptors' levels were checked, which were 0.06 and 0.13 eV deeper than measured; those tests had no relaxation in the hybrid."}, "notes": ["Charges from +3 to −1 were calculated, in a supercell of 80 atoms whose images lie 11.8 Å apart. There, at one mean-value k-point, away from Γ, VASP relaxed 35 defect structures with PBEsol, and then, with r²SCAN, the best at each charge that the defect held. A relaxation stops, often at its first step in the second functional, once it is predicted to gain under 4 meV more in the first or 8 meV in the second, and that gain is counted. One that runs out of steps may have up to 50 meV left. The size correction (after Kumagai and Oba) uses a static permittivity of 29 to 58 by axis.", "This Mg has no valence electron left to give once the defect's charge is −1, so at +1 the further holes are on the host's atoms. Only the nearest neighbours are listed, so longer bonds may be left out.", "The remaining notes are on the crystal's structure and ground state.", "The gap in r²SCAN is typically 20 to 30% too narrow, by our tests."], "caution": "Some of these results are doubtful; see the notes after them.", "structure": {"cell": {"a": 6.089, "b": 8.526, "c": 5.884}, "sites": [["La", "4c", 0.049, 0.25, 0.4843], ["Y", "4a", 0, 0, 0], ["O", "4c", 0.4405, 0.25, 0.6296], ["O", "8d", 0.1937, 0.569, 0.692]], "relaxed_in": "r²SCAN", "starting_structure": "a calculated one from the Materials Project"}, "values": {"host_band_gap_eV": 6.33, "stable_charges": [2, 1, -1], "transition_levels": [{"charges": "+2/+1", "above_valence_band_eV": 0.53, "below_conduction_band_eV": 5.8}, {"charges": "+1/-1", "above_valence_band_eV": 1.1, "below_conduction_band_eV": 5.23}]}, "ground_state": {"method": "r²SCAN", "program": "our DFT code", "energy_above_hull_meV_per_atom": 16, "magnetic_order": "none"}, "notes_on_the_results": {"notes": ["VASP then relaxed the perfect cell and six of the defect's structures in HSE06, on the same lattice. The perfect cell's atoms moved by up to 0.02 Å, which gained 0.00 eV, and the defect's structures were given the same moves beforehand. The valence-band top is the perfect cell's highest level, moved by r²SCAN's step from its k-point to the true top. The gap of 6.33 eV is HSE06's by our DFT code on r²SCAN's structure, plus the 0.02 eV by which relaxing widened it at the cell's k-point.", "With r²SCAN, VASP also ran the states that are stable or nearly so in a larger supercell, of 200 atoms whose images lie 15.8 Å apart, but not every run there finished and came to rest. So they all keep the first cell's energies.", "As the Fermi level rises through the gap, the defect's charge goes from +2 to +1, then −1. (+2/+1) lies 0.53 eV above the valence-band top and 5.80 eV below the conduction-band bottom. (+1/−1) lies 1.10 eV above the valence-band top and 5.23 eV below the conduction-band bottom. It takes more than one electron at once (negative U), and there the charge 0 lies 0.44 eV higher.", "Counting from the valence-band top, the study from r²SCAN's energies, in HSE06's gap of 6.31 eV on r²SCAN's structure, has (+1/−1) at 0.98 eV.", "At a charge of −1, it has 6 O at 2.13 to 2.24 Å, where Y had 6 O at 2.24 to 2.29 Å. At a charge of +1, it has 6 O at 2.04 to 2.22 Å, where Y had 6 O at 2.24 to 2.29 Å, and lies 0.3 Å off the site, and one O atom has moved 1.1 Å off its site, and two O have formed a bond of 1.50 Å. At a charge of +2, with one unpaired electron and 77% of the atoms' spin on one O, it has 6 O at 2.04 to 2.25 Å, where Y had 6 O at 2.24 to 2.29 Å, and lies 0.4 Å off the site, and one O atom has moved 1.1 Å off its site, and two O have formed a bond of 1.48 Å.", "At a charge of +3 it can rearrange, but the best such structure that was found misses being stable by 0.74 eV where it comes nearest: it has 6 O at 2.05 to 2.21 Å, where Y had 6 O at 2.24 to 2.29 Å, and one O atom has moved 1.2 Å off its site, and two O have formed a bond of 1.49 Å.", "The defect's own relaxation in HSE06 gained 0.08 eV at +3, 0.36 eV at +2, 0.04 eV at +1, 0.03 eV at 0 and 0.03 eV at −1.", "The following capture's numbers are only for information, and aren't settled, since one of its two states isn't counted as stable. At a charge of 0 the defect can capture an electron from the conduction-band bottom, which frees 5.67 eV. The atoms then move, by 3.8 amu^½ Å in mass-weighted distance, and give 1.29 eV to phonons, so the emission peaks at 4.38 eV. Of that relaxation, 0.38 eV is the correction for the cell's size, mostly for the ions' polarisation beyond it. The motion and its forces are only those within the cell. By the forces that set off that motion, the phonons' mean energy is 46 meV, and so the Huang–Rhys factor is 28. That makes the band 0.57 eV wide at half its height in the cold, and 0.68 eV at 300 K. The two states' parabolas cross 3.7 eV up, which is the classical barrier to capture without light. Any error in HSE06's gap passes into these energies. This capture is at the level (0/−1), 0.66 eV above the valence-band top and 5.67 eV below the conduction-band bottom. That isn't among the levels above, since the state at a charge of 0 misses being stable by 0.44 eV where it comes nearest. In that state, with one unpaired electron and 75% of the atoms' spin on one O, it has 6 O at 2.11 to 2.22 Å, where Y had 6 O at 2.24 to 2.29 Å.", "Much of the conduction-band bottom lies on La, whose 4f levels r²SCAN misplaces, so the defect's levels are less sure than usual.", "HSE06 often makes so wide a gap too narrow, by a few tenths of an eV or, in the widest, by over 2 eV, so levels may lie further from one edge or both than is given, and one just inside the true gap may be missed."]}, "run_times": {"this_property": ["Our DFT code, r²SCAN single point (20 atoms, 36 k-points): 6 s on 4 vCPUs (AMD EPYC 9R45).", "Our DFT code, HSE06 single point with band energies (20 atoms, 24 k-points, bands at 8 k-points): 1.9 min on 16 vCPUs (AMD EPYC).", "Our DFT code, r²SCAN single point with band energies (20 atoms, 64 k-points, bands at 4 k-points): 11 s on 4 vCPUs (AMD EPYC).", "Our DFT code, r²SCAN DFPT Γ-point phonons, permittivity and Born charges with their ground state (20 atoms, 36 k-points, further k-points of its own for the field's response): 5 s on one H100 GPU.", "pydefect, finite-size charge corrections, 52 runs: 2 to 4 s each on 4 vCPUs, summing to 2.0 min.", "Its runs, timed or not, include those on the perfect crystal, and the semilocal search for the defect's structures."]}}